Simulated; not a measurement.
{"formula": "Cs3LiTi7O16", "space_group": "P1", "property": "point defect", "of": {"defect": "N on O's site", "site": ["O", "1a", 0.4502, 0.3349, 0.5756]}, "method": {"name": "DD-RSH-CAM supercell at one k-point, with the atoms held where r²SCAN left them after a search in PBEsol, and corrected for its size", "program": "VASP 6.6.1, with our DFT code for the band gap and the permittivities, and pydefect 0.10.1 for the correction", "known_error": "Four deep acceptors' levels were 0.4 to 1.2 eV deeper than measured."}, "notes": ["Charges from +3 to −1 were calculated, in a supercell of 81 atoms whose images lie 10.3 Å apart. There, at one mean-value k-point, away from Γ, VASP relaxed 22 defect structures with PBEsol, and then, with r²SCAN, the best at each charge that the defect held. A relaxation stops, often at its first step in the second functional, once it is predicted to gain under 4 meV more in the first or 8 meV in the second, and that gain is counted. One that runs out of steps may have up to 50 meV left. The size correction (after Kumagai and Oba) uses a static permittivity of 9 to 55 by axis. Of three sites it is on the one that is lowest at a charge of −1, by 0.21 and 1.22 eV in PBEsol. Its other charges were started only there, and on another site its levels may differ. Of the 16 sites that O has, only three were calculated.", "VASP then ran DD-RSH-CAM on six of the defect's structures and on the perfect cell, with the atoms held. Those are the states that were stable in r²SCAN or might become so, and the hybrid hasn't tested any other charge. The valence-band top is the perfect cell's highest level, moved by r²SCAN's step from its k-point to the true top, and the gap of 6.3 eV is DD-RSH-CAM's by our DFT code. DD-RSH-CAM's share of exact exchange falls from 100% at short range to 24% at long range, which is the inverse of the crystal's electronic permittivity, and is half way between at 0.4 Å. Where a band edge is made of d levels whose shell isn't full, DD-RSH-CAM's gap can be far too wide: by 1 to 3 eV in the monoxides from MnO to NiO (Liu et al., 2020, J. Phys.: Condens. Matter 32, 015502). In our tests it is 0.7 eV too wide in TiO₂, whose shell is empty, and in LiCoO₂, whose cobalt has no moment, it is 6.5 eV where HSE06 gives 4.2.", "The remaining notes are on the crystal's structure and ground state.", "In a wide-gap oxide of Ti, V, Nb, Ta, Mo or W, the gap in r²SCAN is typically 0 to 15% below the measured edge of absorption, by our tests."], "caution": "Some of these results are doubtful; see the notes after them.", "values": {"host_band_gap_eV": 6.27, "stable_charges": null, "transition_levels": [{"charges": "+3/+2", "above_valence_band_eV": 2.61, "below_conduction_band_eV": 3.66}, {"charges": "+2/0", "above_valence_band_eV": null, "below_conduction_band_eV": null}, {"charges": "0/-1", "above_valence_band_eV": 2.79, "below_conduction_band_eV": 3.48}]}, "structure": {"cell": {"a": 7.06, "b": 7.089, "c": 8.819, "alpha": 103.73, "beta": 89.93, "gamma": 114.7}, "sites": [["Cs", "1a", 0, 0, 0], ["Cs", "1a", 0.311, 0.6888, 1.0077], ["Cs", "1a", 0.6946, 0.318, 1.0157], ["Li", "1a", 0.0445, 0.6405, 0.3747], ["Ti", "1a", -0.0431, 0.3567, 0.6179], ["Ti", "1a", 0.2035, 0.0981, 0.6194], ["Ti", "1a", 0.285, 0.3971, 0.3735], ["Ti", "1a", 0.449, 0.8498, 0.6183], ["Ti", "1a", 0.5464, 0.145, 0.3906], ["Ti", "1a", 0.7107, 0.6037, 0.6191], ["Ti", "1a", 0.803, 0.8811, 0.3741], ["O", "1a", 0.0545, 0.1639, 0.4429], ["O", "1a", 0.1521, 0.4391, 0.2325], ["O", "1a", 0.0967, 0.272, 0.752], ["O", "1a", 0.2063, 0.5736, 0.5653], ["O", "1a", 0.3134, 0.9241, 0.4522], ["O", "1a", 0.3347, 1.0096, 0.7559], ["O", "1a", 0.3989, 0.2137, 0.2563], ["O", "1a", 0.4502, 0.3349, 0.5756], ["O", "1a", 0.5532, 0.6628, 0.4389], ["O", "1a", 0.6023, 0.7772, 0.7509], ["O", "1a", 0.6567, 0.9834, 0.2566], ["O", "1a", 0.6967, 0.0887, 0.5751], ["O", "1a", 0.7976, 0.4111, 0.4523], ["O", "1a", 0.8911, 0.7357, 0.233], ["O", "1a", 0.8667, 0.5418, 0.7556], ["O", "1a", 0.9388, 0.8413, 0.565]], "relaxed_in": "r²SCAN", "starting_structure": "a guess, made by putting other elements into another crystal's structure, and relaxing or resizing it with learned potentials"}, "ground_state": {"method": "r²SCAN", "program": "our DFT code", "energy_above_hull_meV_per_atom": 0, "magnetic_order": "none"}, "notes_on_the_results": {"notes": ["At a charge of +1 it was run only without spin, between two states that have spin. So a lower state there may have been missed, and the level that skips it isn't settled.", "As the Fermi level rises through the gap, the defect's charge seems to go from +3 to +2, then 0, then −1. (+3/+2) lies 2.61 eV above the valence-band top and 3.66 eV below the conduction-band bottom. (+2/0) isn't settled, and came out 2.71 eV above the valence-band top and 3.55 eV below the conduction-band bottom. It takes more than one electron at once (negative U), and there the charge +1 lies 0.13 eV higher. (0/−1) lies 2.79 eV above the valence-band top and 3.48 eV below the conduction-band bottom.", "Counting from the valence-band top, the study from r²SCAN's energies, in HSE06's gap of 4.6 eV, has (+3/+2) at 1.49 eV; (+2/−1) at 1.64 eV. That puts (+3/+2) 3.07 eV and (+2/−1) 2.92 eV below HSE06's conduction-band bottom.", "At a charge of −1, it has 4 Ti at 1.89 to 2.33 Å, where O had 4 Ti at 1.97 to 2.35 Å. At a charge of 0, with one unpaired electron and 63% of the atoms' spin on one N, it has 4 Ti at 1.99 to 2.40 Å, where O had 4 Ti at 1.97 to 2.35 Å. At a charge of +2, with one unpaired electron and 61% of the atoms' spin on one N, it has 1 O at 1.37 Å and 1 Ti at 2.36 Å, where O had 4 Ti at 1.97 to 2.35 Å (of which 3 Ti are now 2.21 to 3.18 Å away), and lies 0.9 Å off the site, and one O atom has moved 0.9 Å towards the defect's site. At a charge of +3, it has 2 O at 1.46 Å, where O had 4 Ti at 1.97 to 2.35 Å (of which 4 Ti are now 2.23 to 3.67 Å away), and lies 1.4 Å off the site.", "At a charge of +3, DD-RSH-CAM leaves a force of 0.9 eV/Å, net of any in the perfect cell, on an atom, so that state might gain up to some tenths of an eV by relaxing.", "No charge more positive than +3 was calculated, though it may reach one, so a level may be missing. Only the nearest neighbours are listed, so longer bonds may be left out.", "The remaining notes are on the crystal's structure and ground state.", "The crystal's relaxation moved far from the starting structure."]}, "run_times": {"this_property": ["Our DFT code, r²SCAN DFPT permittivity and Born charges with their ground state (27 atoms, 24 k-points, further k-points of its own for the field's response): 19 s on 16 vCPUs (AMD EPYC).", "Our DFT code, RPA@r²SCAN dielectric matrix at one q-point with its ground state (27 atoms, 2 k-points, 1,615 empty bands, 150 eV screening cutoff): 80 s on 16 vCPUs (Intel Xeon).", "Our DFT code, DD-RSH-CAM single point (27 atoms, 18 k-points): 1.9 min on 16 vCPUs (AMD EPYC).", "Our DFT code, DD-RSH-CAM's screened stand-in single point with band energies (27 atoms, 18 k-points, bands at 4 k-points): 3.5 min on 16 vCPUs (AMD EPYC).", "Our DFT code, r²SCAN single point (27 atoms, 24 k-points): 28 s on 4 vCPUs (Intel Xeon).", "Our DFT code, HSE06 single point with band energies (27 atoms, 18 k-points, bands at 4 k-points): 3.1 min on 16 vCPUs (Intel Xeon).", "Our DFT code, r²SCAN single point with band energies (27 atoms, 48 k-points, bands at 4 k-points): 10 s on 16 vCPUs (AMD EPYC).", "Our DFT code, r²SCAN DFPT Γ-point phonons, permittivity and Born charges with their ground state (27 atoms, 24 k-points, further k-points of its own for the field's response): 76 s on 16 vCPUs (AMD EPYC).", "pydefect, finite-size charge corrections, 34 runs: 2 to 4 s each on 4 vCPUs, summing to 96 s.", "Its runs, timed or not, include those on the perfect crystal, and the semilocal search for the defect's structures."]}}